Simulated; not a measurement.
{"formula": "Mg2FeSbO6", "space_group": "R3", "property": "electric field gradients and quadrupole couplings", "method": {"name": "r²SCAN+U (U = 2.5 eV on Fe)", "program": "dft", "known_error": "In our tests on 74 crystals, none a known magnet or with a U, 83 quadrupole couplings lay typically 10% from the measured ones, but small ones can be far off, and in four salts with nearly degenerate d orbitals Fe's Mössbauer splittings were mostly 1.6 to 3 times too large."}, "notes": ["The gradients are for atoms at rest. Vzz is the tensor's principal value of largest size. A coupling is the size of eQVzz/h, for the isotope's tabulated quadrupole moment Q (Stone, IAEA, INDC(NDS)-0833, 2021). A site's number counts its element's sites in the structure's order.", "Spin–orbit coupling is left out, which can move the gradients at and beside Sb. In our tests it moved some heavy elements' by next to nothing, and Bi's in Bi₂Se₃ by over half.", "The gradients are those of the magnetic state, whose order, uneven filling of the orbitals or slight distortion can give a site a gradient or an asymmetry that the structure's symmetry forbids. Where it makes a site's atoms differ, the largest is given. An NQR line leaves out the hyperfine field of that order, which would split it.", "The remaining notes are on the crystal's structure and ground state.", "In our tests on oxides, the gap in r²SCAN with a U missed measured ones by 0.5 eV on average, and was about as often too wide as too narrow.", "r²SCAN+U can choose the wrong magnetic order, or give one to a crystal that really has none."], "values": {"sites": {"Mg1": {"Vzz_1e21_V_per_m2": 0.77, "asymmetry": 0.0, "isotope": "25Mg", "quadrupole_coupling_size_MHz": 3.73, "highest_NQR_line_MHz": 1.12}, "Mg2": {"Vzz_1e21_V_per_m2": 0.9, "asymmetry": 0.0, "isotope": "25Mg", "quadrupole_coupling_size_MHz": 4.31, "highest_NQR_line_MHz": 1.29}, "Fe": {"Vzz_1e21_V_per_m2": 1.73, "asymmetry": 0.02}, "Sb": {"Vzz_1e21_V_per_m2": 1.57, "asymmetry": 0.01, "Vzz_axis": "along c", "isotope": "121Sb", "quadrupole_coupling_size_MHz": 20.7, "highest_NQR_line_MHz": 6.2}, "O1": {"Vzz_1e21_V_per_m2": 9.53, "asymmetry": 0.23, "isotope": "17O", "quadrupole_coupling_size_MHz": 5.9, "highest_NQR_line_MHz": 1.75}, "O2": {"Vzz_1e21_V_per_m2": 7.81, "asymmetry": 0.26, "isotope": "17O", "quadrupole_coupling_size_MHz": 4.84, "highest_NQR_line_MHz": 1.43}}}, "structure": {"cell": {"a": 5.149, "c": 13.811}, "sites": [["Mg", "3a", 0, 0, 0], ["Mg", "3a", 0, 0, 0.4955], ["Fe", "3a", 0, 0, 0.2104], ["Sb", "3a", 0, 0, 0.7038], ["O", "9b", 0.0385, 0.3514, 0.7719], ["O", "9b", 0.042, 0.6813, 0.2741]], "relaxed_in": "r²SCAN+U (U = 2.5 eV on Fe)", "starting_structure": "a calculated one from the Alexandria database"}, "ground_state": {"method": "r²SCAN+U", "program": "dft", "energy_above_hull_meV_per_atom": 16, "magnetic_order": "antiferromagnetic"}, "notes_on_the_results": {"notes": ["By Löwdin's projections, Sb's p orbital along the axis of Vzz holds 0.61 electrons, and the two across it 0.61 each on average. These counts move charge from anions to cations, so they compare only between sites with like neighbours, and to about 0.03 electron. In our tests an imbalance of under 0.2 electron followed the gradient poorly."]}, "run_times": {"this_property": ["r²SCAN+U single point with electric field gradients (20 atoms, 216 k-points, spin-polarised): 41 s on 16 vCPUs (AMD EPYC).", "r²SCAN+U single point (20 atoms, 216 k-points, spin-polarised): 64 s on 16 vCPUs (AMD EPYC).", "Together these used 28 vCPU-minutes."]}}